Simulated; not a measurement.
{"material": "amorphous Ge₁₆Ag₁₃Te₇₁", "family": "selector and phase-change alloys", "design": {"base": "Te", "second": "Ge", "second_percent": 16, "third": "Ag", "third_percent": 13, "fourth": null, "fourth_percent": 0}, "nominal_atomic_percent": {"Ag": 13.0, "Ge": 16.0, "Te": 71.0}, "method": "One cell of this glass, which learned potentials quenched from the melt and DFT then relaxed. One cell's values scatter about the glass's. The melts were cooled under a load, which was chosen to bring six trial glasses near their measured densities. So fast a quench leaves more disorder than a real glass has, and the composition may really crystallise or unmix. VASP then calculated the cells in r²SCAN+rVV10 at one k-point, without spin. A cell counts as relaxed if no force is over 0.15 eV/Å. A learned potential proposes how the ions follow a strain or a field, and directions in which it slides are pinned. That can leave one cell's modulus a fifth too high. The moduli are Voigt's averages, an upper bound. Neighbours are counted within 0.4 Å of the sum of their covalent radii but not across four-membered rings, and their means are over the atoms. The mean bond length averages each kind of bond's median. The formation energy is from the elements' crystals and molecules, whose runs had their own cutoff and k-meshes, with no correction. The electrons' responses are plain r²SCAN's. The spectrum is of independent electrons on a finer mesh, with the empty bands raised by HSE06's shift. Tauc's line is fitted where α is 100,000 to 400,000 per cm. The index is at 1550 nm, from that spectrum alone. The index leaves out the defects' absorption, below the Tauc gap or under 0.25 eV in r²SCAN. A nearly gapless cell's index can be a fifth from the others'.", "check_against_measurements": {"summary": "Against measurements on chalcogenide films and glasses, this method's mean error, and its root-mean-square error in a change, were: density 3% low and 4% (32 cases, and 1 with no value); Young's modulus 14% low and 20% (32 cases); index 7% high and 11% (18 cases); dielectric constant κ 4% high and 24% (8 cases, and 2 with no value); Tauc gap 22% low and 29% (27 cases). Over amorphous materials of all sorts, they were 1% high and 2% for 50 bond lengths, and 1% high and 13% for 53 coordination numbers. Between like materials the Tauc gap did no better than predicting no change. There were too few cases to judge dielectric constant κ. No formation energy or thermal conductivity was compared.", "properties": {"density": {"bar": "met", "least_change_taken_as_resolved": "10%"}, "Young's modulus": {"bar": "missed, with an error in a change of 20%, against a bar of 13% and 44% for predicting no change", "least_change_taken_as_resolved": "22%"}, "refractive index": {"bar": "missed, with an error in a change of 11%, against a bar of 3.5% and 22% for predicting no change", "least_change_taken_as_resolved": "13%"}, "mean bond length": {"bar": "missed, with an error in a change of 2.7% among films, against a bar of 2% and 22% for predicting no change", "least_change_taken_as_resolved": "4%"}, "mean coordination number": {"bar": "missed, with an error in a change of 13% (15% among films), against a bar of 10% and 69% for predicting no change", "least_change_taken_as_resolved": "17%"}}, "failed": {"Tauc gap, between like materials": "an error in a change of 29%, against a bar of 9% and 24% for predicting no change"}}, "atoms_in_the_cell": {"Ag": 14, "Ge": 16, "Te": 73}, "density_g_per_cm3": 6.074, "youngs_modulus_gpa": 28.653, "mean_coordination": 3.223, "mean_bond_length_angstrom": 2.789, "formation_energy_ev_per_atom": 0.049, "bulk_modulus_gpa": 24.34, "shear_modulus_gpa": 10.988, "failures": [], "structure_from_the_learned_potential": {"cubic_cell_side_angstrom": 14.656, "positions_angstrom": {"Ag": [[13.097, 12.03, 9.327], [2.528, 0.431, 14.039], [3.453, 5.856, 5.931], [8.236, 8.107, 2.464], [1.077, 8.535, 8.274], [14.05, 6.869, 11.774], [5.383, 1.737, 2.781], [7.506, 5.529, 1.019], [10.796, 1.668, 9.529], [10.659, 13.474, 4.283], [10.791, 1.699, 12.847], [8.03, 2.353, 9.144], [7.887, 6.161, 11.056], [0.867, 14.512, 5.781]], "Ge": [[5.755, 11.675, 0.627], [14.538, 12.034, 14.639], [6.901, 13.805, 5.629], [7.477, 10.573, 12.142], [10.439, 2.513, 5.691], [1.635, 0.697, 10.116], [11.342, 7.598, 0.578], [0.141, 2.353, 11.166], [0.675, 5.055, 3.505], [11.121, 4.114, 1.723], [4.827, 3.468, 12.489], [14.482, 8.167, 1.73], [10.062, 6.691, 6.239], [4.277, 8.169, 11.468], [12.815, 5.26, 8.615], [2.919, 13.101, 2.229]], "Te": [[14.048, 8.083, 6.014], [1.441, 4.523, 11.84], [11.028, 12.098, 11.168], [8.312, 2.41, 4.097], [6.735, 5.467, 8.614], [13.333, 2.547, 9.028], [0.745, 14.225, 1.402], [10.039, 4.048, 7.793], [8.156, 14.312, 7.91], [5.378, 2.081, 10.236], [5.328, 8.381, 3.681], [12.007, 0.429, 2.099], [6.028, 14.319, 11.806], [9.579, 14.505, 11.166], [12.388, 6.953, 2.889], [2.909, 10.641, 1.38], [3.928, 8.358, 8.892], [7.843, 12.579, 13.757], [0.856, 2.496, 6.42], [10.016, 5.608, 14.228], [3.123, 13.853, 11.684], [3.066, 13.123, 4.846], [12.652, 11.2, 6.674], [13.573, 5.372, 5.895], [8.84, 10.632, 9.925], [13.316, 4.292, 0.024], [10.265, 7.664, 10.68], [3.775, 5.576, 8.631], [8.806, 3.446, 11.785], [9.761, 9.018, 4.751], [6.053, 5.733, 4.703], [9.859, 1.705, 0.878], [2.577, 8.104, 4.562], [0.333, 10.569, 2.664], [12.504, 2.707, 4.12], [6.713, 3.113, 6.278], [10.738, 0.178, 6.844], [0.266, 13.886, 8.456], [8.125, 13.987, 3.316], [11.894, 12.641, 0.428], [11.76, 8.089, 8.276], [9.807, 11.263, 6.412], [5.971, 8.197, 0.868], [11.477, 10.936, 2.634], [9.352, 5.766, 3.527], [0.754, 5.901, 9.296], [2.107, 8.015, 12.89], [5.487, 6.051, 12.518], [2.668, 3.555, 4.553], [2.981, 2.222, 8.437], [4.862, 14.307, 0.986], [5.829, 11.689, 8.636], [13.444, 13.036, 4.736], [7.604, 7.583, 7.03], [13.933, 13.434, 12.176], [13.501, 1.429, 13.257], [7.998, 8.306, 13.247], [7.026, 3.025, 13.935], [13.434, 8.565, 13.975], [4.906, 10.694, 11.945], [2.0, 10.521, 6.53], [13.964, 9.523, 10.24], [6.344, 11.269, 5.925], [11.802, 5.304, 11.148], [9.78, 9.683, 0.676], [2.096, 6.748, 1.892], [2.832, 3.153, 14.204], [2.992, 12.181, 8.545], [1.334, 10.506, 11.967], [0.388, 3.081, 1.785], [7.303, 11.33, 2.8], [4.824, 0.732, 5.351], [5.214, 4.43, 2.302]]}}, "structure_relaxed_by_dft": {"cubic_cell_side_angstrom": 14.854, "positions_angstrom": {"Ag": [[13.01, 12.176, 9.252], [2.484, 0.701, 14.355], [3.536, 5.751, 6.0], [8.569, 7.873, 2.25], [1.045, 8.739, 8.35], [14.085, 7.363, 11.921], [5.582, 1.661, 2.889], [7.417, 5.467, 0.946], [10.977, 1.586, 9.498], [10.791, 13.504, 4.268], [10.921, 1.737, 13.121], [8.188, 2.231, 9.327], [8.277, 6.026, 10.868], [0.75, 14.616, 5.987]], "Ge": [[5.75, 11.964, 0.659], [14.738, 12.34, 0.114], [7.028, 13.893, 5.659], [7.609, 10.659, 12.367], [10.581, 2.401, 5.761], [1.479, 0.705, 10.295], [11.629, 7.765, 0.539], [0.094, 2.452, 11.412], [0.69, 5.083, 3.645], [11.186, 4.223, 1.657], [4.933, 3.72, 12.728], [14.756, 8.445, 1.861], [10.282, 6.796, 6.306], [4.301, 8.201, 11.485], [12.958, 5.265, 8.791], [2.974, 13.397, 2.327]], "Te": [[14.43, 8.006, 6.058], [1.378, 4.638, 12.19], [11.207, 12.302, 11.329], [8.39, 2.166, 4.337], [6.657, 5.581, 8.611], [13.506, 2.609, 9.226], [0.782, 14.532, 1.521], [10.276, 3.924, 7.924], [8.335, 14.469, 7.92], [5.371, 2.31, 10.44], [5.656, 8.473, 3.564], [12.147, 0.511, 2.252], [5.697, 14.72, 11.73], [9.838, 14.78, 11.333], [12.679, 7.177, 2.904], [3.019, 10.92, 1.485], [3.885, 8.331, 8.908], [7.78, 12.777, 13.873], [0.872, 2.44, 6.497], [10.382, 5.742, 14.222], [2.906, 14.109, 12.062], [3.1, 13.488, 4.988], [12.667, 11.169, 6.727], [13.822, 5.334, 6.17], [8.984, 10.882, 10.123], [13.421, 4.461, 0.048], [10.336, 7.991, 10.703], [3.414, 5.555, 8.762], [8.927, 3.428, 11.919], [9.766, 9.006, 4.698], [6.3, 5.716, 4.7], [10.044, 1.844, 0.908], [2.863, 8.128, 4.684], [0.426, 10.816, 2.909], [12.597, 2.784, 4.119], [7.015, 3.387, 6.626], [10.924, 14.842, 6.829], [0.216, 13.943, 8.675], [8.256, 14.034, 3.333], [12.06, 12.853, 0.501], [11.902, 8.147, 8.214], [9.827, 11.211, 6.419], [6.099, 8.101, 0.83], [11.58, 11.131, 2.665], [9.21, 5.443, 3.319], [0.651, 6.072, 9.649], [2.162, 8.077, 12.976], [5.794, 6.231, 12.44], [2.743, 3.486, 4.559], [2.898, 2.185, 8.537], [4.924, 14.566, 1.029], [5.838, 11.731, 8.647], [13.593, 13.145, 4.89], [7.744, 7.583, 6.958], [14.144, 13.726, 12.506], [13.666, 1.494, 13.523], [8.29, 8.371, 13.378], [7.163, 3.154, 14.128], [13.733, 8.872, 14.265], [5.036, 10.662, 12.07], [2.061, 10.783, 6.663], [14.253, 9.822, 10.368], [6.317, 11.371, 5.914], [12.034, 5.628, 11.363], [9.928, 9.776, 0.704], [2.165, 6.897, 2.227], [2.932, 3.412, 14.482], [3.072, 12.514, 8.554], [1.449, 10.619, 12.058], [0.425, 3.284, 1.712], [7.309, 11.435, 2.795], [4.983, 0.735, 5.494], [5.169, 4.334, 2.435]]}}, "run_times": ["melt and quench on the learned potential PET-MAD-S 1.6 (with VASP's single points, to correct its pressure), 6 runs (97 to 103 atoms): 4,667 to 5,150 s each on 4 vCPUs (AMD EPYC).", "r²SCAN+rVV10 relaxation in VASP, 6 runs (97 to 103 atoms): 595 to 1,476 s each on 16 vCPUs (AMD EPYC, Intel Xeon).", "r²SCAN response to a field in VASP, with no result, 3 runs: 94 to 268 s each on 16 vCPUs (Intel Xeon).", "r²SCAN+rVV10 elastic constants in VASP, 6 runs (97 to 103 atoms): 721 to 2,863 s each on 16 vCPUs (AMD EPYC, Intel Xeon).", "HSE06 levels in VASP, 4 runs (97 to 103 atoms): 231 to 299 s each on 16 vCPUs (AMD EPYC, Intel Xeon).", "r²SCAN optical spectrum in VASP, 4 runs (97 to 103 atoms): 450 to 691 s each on 16 vCPUs (AMD EPYC, Intel Xeon).", "r²SCAN response to a field in VASP (97 atoms): 4,845 s on 16 vCPUs (AMD EPYC).", "r²SCAN+rVV10 force constants in VASP (97 atoms): 442 s on 16 vCPUs (Intel Xeon)."]}